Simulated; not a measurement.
{"formula": "Y2CuGa", "space_group": "P4/mmm", "property": "Bader charges", "method": {"name": "r²SCAN, with Bader's analysis of the density", "program": "our DFT code", "known_error": "In our tests on over 100 crystals, our DFT code's and VASP's mean charges of an element differed by 0.01 e in the median, and by about 0.3 e at most, in perchlorates, where our DFT code's match a calculation with all the electrons."}, "notes": ["A Bader charge is not an oxidation state: in a salt it's usually smaller, and in an alloy it also counts how the atoms share the space.", "Our own script averages the atoms' charges, and gives any maximum of the density on a bond between two like atoms of a non-metal or metalloid to those atoms.", "Electrons between the atoms, as in an electride, count as an atom's unless the density has a maximum there."], "structure": {"cell": {"a": 4.983, "c": 3.539}, "sites": [["Y", "2e", 0, 0.5, 0.5], ["Cu", "1a", 0, 0, 0], ["Ga", "1c", 0.5, 0.5, 0]], "relaxed_in": "r²SCAN", "starting_structure": "a calculated one from the Alexandria database"}, "values": {"mean_charges_e": {"Y": 1.52, "Cu": -1.39, "Ga": -1.66}, "mean_basin_volumes_Å3": {"Y": 16.9, "Cu": 25.2, "Ga": 28.8}}, "ground_state": {"method": "r²SCAN", "program": "our DFT code", "energy_above_hull_meV_per_atom": 67, "magnetic_order": "none"}, "notes_on_the_results": {"notes": ["The remaining notes are on the crystal's structure and ground state.", "Another structure of this formula, one built by analogy with a form of Pm₂CuGa, in space group Fm-3m, lies 24 meV per atom below the crystal."]}, "run_times": {"this_property": ["Our DFT code, r²SCAN single point with Bader charges (4 atoms, 2,420 k-points): 21 s on 4 vCPUs (Intel Xeon)."]}}